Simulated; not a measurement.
{"material": "Au(001) on Ga₂O₃(100) (β-gallia structure)", "family": "metal films on oxides and halides", "design": {"metal": "Au(001)", "substrate": "Ga2O3(100)"}, "interface": "Au(001) on Ga₂O₃(100) (β-gallia structure)", "metal_structure": "fcc", "model": "A clean film on a clean face, at 0 K. It is strained to a common cell with at least six of its atoms to a layer, and never to a smaller one or a multiple of that, even where the two lattices match, so it usually meets the face at many different sites. The work of adhesion is the work to part them, or twice the metal's surface energy if that is less. The contact angle follows from it by the Young–Dupré equation.", "method": "r²SCAN+rVV10 with PAW at 450 eV, in the DFT code. The learned potential PET-MAD searched for the face's reconstruction and the film's placing, and DFT relaxed the lowest that it found, with the ceramic's lower half held and the film's outer layers rigid. There is no dipole correction. Each material's crystal and surface energy, and an insulator's band edges, were calculated once beforehand, and aren't among this design's timed runs.", "check_against_measurements": {"summary": "The work of adhesion was compared with published wetting, mostly read at second hand (Harding 1970, Ogino 1973, Li 1992, Gladkikh 2015, and others). Nearly all is of liquid drops, whose works were divided by 0.78, the median ratio of the liquids' measured tensions to the calculated surface energies. On 46 pairs, changes were 0.73 J/m² off, against 0.84 for predicting none, but changes of substrate alone were no better than predicting none, and Fe, Co and Ni on silica came out about 1 J/m² too low. So the least change is supported only for a change of metal. A single contact angle, fitted to all pairs, does better, at 0.60. Pairs that reacted in the laboratory were left out, though some are allowed here, such as Ti on MgO. The angle was not scored, and the height and the barrier are unchecked. Three pairs that were found later, on Y₂O₃ and BaTiO₃, were missed by 0.4 to 0.6 J/m², and leave those figures nearly as they are. Only 16 of the listed crystals were compared, so the rest are unchecked, as are films of Sb, Bi and compounds.", "properties": {"work of adhesion": {"bar": "missed, with an error in a change of 0.73 J/m² where at most 0.45 was allowed, and 73% of signs right where 80% were needed", "least_change_taken_as_resolved": "0.8 J/m²"}}, "failed": {"a work of adhesion's change between two substrates": "an error in a change of 0.68 J/m², against a bar of 0.45 and 0.60 for predicting no change"}}, "warnings": ["A barrier below about 1 eV may be no barrier at all, since r²SCAN's Fermi level stops near its own conduction edge, which lies up to 0.8 eV below HSE06's."], "work_of_adhesion_J_per_m2": 0.68, "work_to_part_J_per_m2": 0.68, "work_to_part_before_sides_relax_J_per_m2": 0.72, "work_to_part_by_PET_MAD_J_per_m2": 0.25, "contact_angle_degrees": 121, "metal_surface_energy_J_per_m2": 1.39, "ceramic_surface_energy_mean_of_both_faces_J_per_m2": 0.88, "first_layer_above_highest_ceramic_atom_angstrom": 2.59, "first_layer_to_nearest_ceramic_atom": {"Au–O": {"least_angstrom": 2.65, "mean_angstrom": 2.89}, "Au–Ga": {"least_angstrom": 2.8, "mean_angstrom": 3.3}}, "area_angstrom2": 87.8, "film_principal_strains": [0.0459, -0.0008], "angle_as_laid_between_film_shortest_in_plane_bond_and_face_shortest_repeat_degrees": 35.6, "k_mesh": [4, 2, 1], "electron_barrier_with_HSE06_edges_eV": 0.99, "ceramic_HSE06_gap_on_its_mesh_eV": 4.26, "barrier_range_over_the_middle_atoms_eV": 0.54, "barrier_definition": "The bulk's HSE06 conduction edge, lined up on the electrostatic potential at the slab's middle atoms, less the slab's r²SCAN+rVV10 Fermi level. The range is the span of those atoms' line-ups. That span is between single sites of a thin, relaxed slab, and isn't the mean's error. In 101 test designs the innermost atoms alone moved the mean by at most about 0.25 eV.", "bulk_HSE06_and_r2SCAN_edges_seconds_on_16_CPUs": 66, "structure_relaxed_by_PET_MAD": {"cell_angstrom": [[3.032, 5.794, 0.0], [-12.129, 5.794, 0.0], [0.0, 0.0, 29.797]], "elements": ["O", "O", "O", "O", "O", "O", "O", "O", "O", "O", "Ga", "Ga", "Ga", "Ga", "Ga", "Ga", "Ga", "Ga", "Ga", "Ga", "O", "O", "O", "O", "O", "O", "O", "O", "O", "O", "Ga", "Ga", "Ga", "Ga", "Ga", "Ga", "Ga", "Ga", "Ga", "Ga", "O", "O", "O", "O", "O", "O", "O", "O", "O", "O", "O", "O", "O", "O", "O", "O", "O", "O", "O", "O", "Ga", "Ga", "Ga", "Ga", "Ga", "Ga", "Ga", "Ga", "Ga", "Ga", "O", "O", "O", "O", "O", "O", "O", "O", "O", "O", "Ga", "Ga", "Ga", "Ga", "Ga", "Ga", "Ga", "Ga", "Ga", "Ga", "O", "O", "O", "O", "O", "O", "O", "O", "O", "O", "Au", "Au", "Au", "Au", "Au", "Au", "Au", "Au", "Au", "Au", "Au", "Au", "Au", "Au", "Au", "Au", "Au", "Au", "Au", "Au", "Au", "Au", "Au", "Au", "Au", "Au", "Au", "Au", "Au", "Au", "Au", "Au", "Au", "Au", "Au", "Au", "Au", "Au", "Au", "Au"], "positions_angstrom": [[-9.098, 11.416, 5.5], [-9.098, 5.622, 5.5], [-6.066, 5.622, 5.5], [-0.001, 5.622, 5.5], [-3.034, 5.622, 5.5], [-9.095, 8.907, 5.521], [-6.063, 8.907, 5.521], [-6.063, 3.113, 5.521], [0.002, 3.113, 5.521], [-3.031, 3.113, 5.521], [-7.582, 10.165, 5.765], [-7.582, 4.37, 5.765], [-4.549, 4.37, 5.765], [1.515, 4.37, 5.765], [-1.517, 4.37, 5.765], [-9.096, 7.26, 6.404], [-6.063, 7.26, 6.404], [-3.031, 7.26, 6.404], [0.001, 1.465, 6.404], [-3.031, 1.465, 6.404], [-7.58, 7.25, 7.475], [-4.548, 7.25, 7.475], [-1.515, 7.25, 7.475], [-10.612, 7.25, 7.475], [-1.515, 1.456, 7.475], [-7.58, 10.197, 7.658], [-7.58, 4.403, 7.658], [-4.548, 4.403, 7.658], [1.517, 4.403, 7.658], [-1.515, 4.403, 7.658], [-9.096, 10.16, 8.669], [-9.096, 4.366, 8.669], [-6.064, 4.366, 8.669], [0.001, 4.366, 8.669], [-3.032, 4.366, 8.669], [-7.581, 7.35, 9.451], [-4.548, 7.35, 9.451], [-1.516, 7.35, 9.451], [-10.613, 7.35, 9.451], [-1.516, 1.556, 9.451], [-9.097, 8.558, 9.529], [-6.064, 8.558, 9.529], [-3.032, 8.558, 9.529], [0.0, 2.764, 9.529], [-3.032, 2.764, 9.529], [-9.097, 5.952, 9.618], [-6.064, 5.952, 9.618], [-3.032, 5.952, 9.618], [0.0, 0.158, 9.618], [0.0, 5.952, 9.618], [-7.575, 7.126, 11.473], [-4.55, 7.131, 11.477], [-1.518, 7.13, 11.472], [-10.614, 7.12, 11.466], [-1.516, 1.331, 11.465], [-7.576, 10.333, 11.552], [-7.58, 4.538, 11.562], [-4.55, 4.546, 11.561], [1.514, 4.546, 11.538], [-1.516, 4.55, 11.546], [-9.096, 11.536, 11.626], [-9.095, 5.743, 11.629], [-6.067, 5.746, 11.63], [-0.0, 5.752, 11.628], [-3.034, 5.751, 11.631], [-7.564, 8.724, 12.403], [-4.55, 8.724, 12.42], [-4.556, 2.933, 12.404], [1.515, 2.932, 12.374], [-1.516, 2.935, 12.379], [-9.1, 8.699, 13.415], [-6.063, 8.7, 13.474], [-3.033, 8.694, 13.461], [0.001, 2.903, 13.421], [-3.026, 2.898, 13.427], [-9.099, 5.837, 13.608], [-6.066, 5.849, 13.61], [-3.025, 5.854, 13.611], [-0.007, 0.051, 13.606], [0.007, 5.844, 13.611], [-7.583, 5.825, 14.646], [-4.545, 5.836, 14.642], [-1.509, 5.832, 14.652], [-10.618, 5.83, 14.645], [1.518, 5.83, 14.657], [-9.103, 8.711, 15.302], [-6.077, 8.718, 15.391], [-6.054, 2.928, 15.368], [0.004, 2.925, 15.316], [-3.029, 2.942, 15.32], [-7.611, 9.992, 15.56], [-7.572, 4.205, 15.59], [-4.537, 4.2, 15.544], [1.517, 4.19, 15.565], [-1.509, 4.192, 15.552], [-7.605, 7.45, 15.572], [-4.546, 7.444, 15.612], [-1.49, 7.457, 15.584], [-10.614, 7.459, 15.565], [-1.51, 1.664, 15.596], [-1.71, 12.336, 18.201], [-4.153, 10.6, 18.193], [-6.535, 8.853, 18.244], [-5.947, 12.928, 18.229], [-8.358, 11.168, 18.236], [-7.791, 15.264, 18.213], [-10.198, 13.463, 18.191], [-12.663, 11.744, 18.268], [-12.043, 15.776, 18.218], [-2.351, 8.278, 18.226], [-2.642, 6.236, 20.221], [-2.026, 10.316, 20.186], [-4.438, 8.569, 20.224], [-3.834, 12.608, 20.202], [-6.258, 10.894, 20.224], [-8.692, 9.148, 20.226], [-8.085, 13.218, 20.183], [-10.502, 11.471, 20.217], [-9.911, 15.492, 20.205], [-12.334, 13.78, 20.225], [-1.717, 12.333, 22.247], [-4.143, 10.595, 22.247], [-6.569, 8.857, 22.247], [-5.962, 12.913, 22.247], [-8.388, 11.174, 22.247], [-7.782, 15.23, 22.247], [-10.208, 13.492, 22.247], [-12.633, 11.754, 22.247], [-12.027, 15.81, 22.247], [-2.324, 8.277, 22.247], [-2.627, 6.249, 24.297], [-2.02, 10.305, 24.297], [-4.446, 8.567, 24.297], [-3.84, 12.623, 24.297], [-6.266, 10.885, 24.297], [-8.691, 9.146, 24.297], [-8.085, 13.202, 24.297], [-10.511, 11.464, 24.297], [-9.904, 15.52, 24.297], [-12.33, 13.782, 24.297]]}, "structure_relaxed_by_DFT": {"cell_angstrom": [[3.032, 5.794, 0.0], [-12.129, 5.794, 0.0], [0.0, 0.0, 29.797]], "elements": ["O", "O", "O", "O", "O", "O", "O", "O", "O", "O", "Ga", "Ga", "Ga", "Ga", "Ga", "Ga", "Ga", "Ga", "Ga", "Ga", "O", "O", "O", "O", "O", "O", "O", "O", "O", "O", "Ga", "Ga", "Ga", "Ga", "Ga", "Ga", "Ga", "Ga", "Ga", "Ga", "O", "O", "O", "O", "O", "O", "O", "O", "O", "O", "O", "O", "O", "O", "O", "O", "O", "O", "O", "O", "Ga", "Ga", "Ga", "Ga", "Ga", "Ga", "Ga", "Ga", "Ga", "Ga", "O", "O", "O", "O", "O", "O", "O", "O", "O", "O", "Ga", "Ga", "Ga", "Ga", "Ga", "Ga", "Ga", "Ga", "Ga", "Ga", "O", "O", "O", "O", "O", "O", "O", "O", "O", "O", "Au", "Au", "Au", "Au", "Au", "Au", "Au", "Au", "Au", "Au", "Au", "Au", "Au", "Au", "Au", "Au", "Au", "Au", "Au", "Au", "Au", "Au", "Au", "Au", "Au", "Au", "Au", "Au", "Au", "Au", "Au", "Au", "Au", "Au", "Au", "Au", "Au", "Au", "Au", "Au"], "positions_angstrom": [[-9.098, 11.416, 5.5], [-9.098, 5.622, 5.5], [-6.066, 5.622, 5.5], [-0.001, 5.622, 5.5], [-3.034, 5.622, 5.5], [-9.095, 8.907, 5.521], [-6.063, 8.907, 5.521], [-6.063, 3.113, 5.521], [0.002, 3.113, 5.521], [-3.031, 3.113, 5.521], [-7.582, 10.165, 5.765], [-7.582, 4.37, 5.765], [-4.549, 4.37, 5.765], [1.515, 4.37, 5.765], [-1.517, 4.37, 5.765], [-9.096, 7.26, 6.404], [-6.063, 7.26, 6.404], [-3.031, 7.26, 6.404], [0.001, 1.465, 6.404], [-3.031, 1.465, 6.404], [-7.58, 7.25, 7.475], [-4.548, 7.25, 7.475], [-1.515, 7.25, 7.475], [-10.612, 7.25, 7.475], [-1.515, 1.456, 7.475], [-7.58, 10.197, 7.658], [-7.58, 4.403, 7.658], [-4.548, 4.403, 7.658], [1.517, 4.403, 7.658], [-1.515, 4.403, 7.658], [-9.096, 10.16, 8.669], [-9.096, 4.366, 8.669], [-6.064, 4.366, 8.669], [0.001, 4.366, 8.669], [-3.032, 4.366, 8.669], [-7.581, 7.35, 9.451], [-4.548, 7.35, 9.451], [-1.516, 7.35, 9.451], [-10.613, 7.35, 9.451], [-1.516, 1.556, 9.451], [-9.097, 8.558, 9.529], [-6.064, 8.558, 9.529], [-3.032, 8.558, 9.529], [0.0, 2.764, 9.529], [-3.032, 2.764, 9.529], [-9.097, 5.952, 9.618], [-6.064, 5.952, 9.618], [-3.032, 5.952, 9.618], [0.0, 0.158, 9.618], [0.0, 5.952, 9.618], [-7.576, 7.125, 11.455], [-4.551, 7.131, 11.458], [-1.52, 7.13, 11.452], [-10.614, 7.12, 11.446], [-1.517, 1.331, 11.446], [-7.577, 10.326, 11.527], [-7.582, 4.531, 11.536], [-4.552, 4.539, 11.532], [1.513, 4.539, 11.511], [-1.518, 4.544, 11.519], [-9.097, 11.53, 11.625], [-9.096, 5.738, 11.629], [-6.067, 5.741, 11.631], [-0.001, 5.745, 11.626], [-3.035, 5.746, 11.63], [-7.565, 8.724, 12.404], [-4.554, 8.724, 12.422], [-4.559, 2.933, 12.402], [1.513, 2.932, 12.372], [-1.519, 2.935, 12.378], [-9.102, 8.698, 13.397], [-6.065, 8.699, 13.461], [-3.035, 8.695, 13.445], [-0.001, 2.903, 13.402], [-3.03, 2.899, 13.409], [-9.102, 5.834, 13.575], [-6.068, 5.846, 13.577], [-3.028, 5.85, 13.576], [-0.009, 0.05, 13.569], [0.004, 5.843, 13.572], [-7.586, 5.826, 14.625], [-4.548, 5.833, 14.621], [-1.511, 5.832, 14.626], [-10.622, 5.829, 14.622], [1.514, 5.831, 14.628], [-9.106, 8.711, 15.293], [-6.079, 8.718, 15.392], [-6.054, 2.926, 15.363], [0.002, 2.926, 15.306], [-3.03, 2.94, 15.311], [-7.62, 9.994, 15.516], [-7.573, 4.204, 15.544], [-4.536, 4.198, 15.498], [1.516, 4.191, 15.509], [-1.505, 4.19, 15.498], [-7.613, 7.45, 15.525], [-4.547, 7.445, 15.559], [-1.488, 7.454, 15.535], [-10.622, 7.46, 15.514], [-1.516, 1.663, 15.539], [-1.718, 12.336, 18.13], [-4.146, 10.596, 18.126], [-6.535, 8.85, 18.154], [-5.954, 12.93, 18.151], [-8.365, 11.161, 18.167], [-7.792, 15.248, 18.157], [-10.197, 13.474, 18.145], [-12.654, 11.742, 18.192], [-12.039, 15.781, 18.141], [-2.354, 8.274, 18.145], [-2.644, 6.237, 20.107], [-2.026, 10.314, 20.081], [-4.441, 8.568, 20.115], [-3.837, 12.607, 20.098], [-6.255, 10.891, 20.109], [-8.687, 9.142, 20.116], [-8.083, 13.204, 20.086], [-10.505, 11.466, 20.108], [-9.912, 15.502, 20.109], [-12.34, 13.779, 20.112], [-1.72, 12.33, 22.075], [-4.145, 10.592, 22.075], [-6.571, 8.854, 22.075], [-5.965, 12.909, 22.075], [-8.39, 11.171, 22.075], [-7.784, 15.227, 22.075], [-10.21, 13.489, 22.075], [-12.636, 11.751, 22.075], [-12.029, 15.806, 22.075], [-2.326, 8.274, 22.075], [-2.629, 6.246, 24.125], [-2.023, 10.302, 24.125], [-4.448, 8.564, 24.125], [-3.842, 12.62, 24.125], [-6.268, 10.881, 24.125], [-8.694, 9.143, 24.125], [-8.087, 13.199, 24.125], [-10.513, 11.461, 24.125], [-9.906, 15.517, 24.125], [-12.332, 13.778, 24.125]]}, "run_times": ["search of a film's placings with PET-MAD (140 atoms): 52 s on 16 vCPUs (AMD EPYC).", "r²SCAN+rVV10 relaxation of a slab, 5 runs (40 to 140 atoms): 47 to 387 s each on 16 vCPUs (AMD EPYC).", "r²SCAN+rVV10 levels of a slab (140 atoms): 122 s on 16 vCPUs (AMD EPYC)."]}